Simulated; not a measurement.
{"formula": "Hf6CoSb2", "space_group": "P-62m", "property": "Bader charges", "method": {"name": "r²SCAN, with Bader's analysis of the density", "program": "our DFT code", "known_error": "In our tests on over 100 crystals, our DFT code's and VASP's mean charges of an element differed by 0.01 e in the median, and by about 0.3 e at most, in perchlorates, where our DFT code's match a calculation with all the electrons."}, "notes": ["A Bader charge is not an oxidation state: in a salt it's usually smaller, and in an alloy it also counts how the atoms share the space.", "Our own script averages the atoms' charges, and gives any maximum of the density on a bond between two like atoms of a non-metal or metalloid to those atoms.", "Electrons between the atoms, as in an electride, count as an atom's unless the density has a maximum there.", "The values leave out spin–orbit coupling."], "values": {"mean_charges_e": {"Hf": 0.97, "Co": -2.2, "Sb": -1.82}, "mean_basin_volumes_Å3": {"Hf": 17.5, "Co": 20.5, "Sb": 29.1}}, "structure": {"cell": {"a": 7.704, "c": 3.572}, "sites": [["Hf", "3f", 0.3977, 0, 0], ["Hf", "3g", 0.7613, 0, 0.5], ["Co", "1a", 0, 0, 0], ["Sb", "2d", "1/3", "2/3", 0.5]], "relaxed_in": "r²SCAN", "starting_structure": "a calculated one from the Materials Project"}, "ground_state": {"method": "r²SCAN", "program": "our DFT code", "energy_above_hull_meV_per_atom": 0, "magnetic_order": "none"}, "run_times": {"this_property": ["Our DFT code, r²SCAN single point with Bader charges (9 atoms, 686 k-points): 73 s on 4 vCPUs (AMD EPYC)."]}}